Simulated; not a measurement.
{"material": "amorphous Ti₈₃Bi₁₇ oxide", "nominal_atomic_percent": {"Bi": 5.83, "O": 65.69, "Ti": 28.47}, "how_its_cells_were_made": "The learned potential PET-MAD-S 1.6 cooled 6 melts of about 102 atoms (starting temperature 2900 to 3400 K) at 64 to 75 K/ps, with its pressure corrected to DFT's, to 45% of their starting temperature, and then to 300 K in a few ps. VASP, in r²SCAN+rVV10 without spin, then relaxed each glass's atoms and volume at 0 K. Springs kept the hot anions from pairing. So fast a quench leaves more disorder than a real glass has, and the composition may really crystallise or unmix.", "cell": "Number 3 of 6. One cell's values scatter about the glass's.", "atoms_in_the_cell": {"Bi": 6, "O": 67, "Ti": 29}, "structure": {"method": "A learned potential's quench, last relaxed in r²SCAN+rVV10 by our DFT code.", "cubic_cell_side_angstrom": 10.851, "positions_angstrom": {"Bi": [[4.82, 8.59, 9.36], [9.23, 0.58, 8.46], [1.66, 7.03, 0.14], [5.55, 2.79, 5.02], [7.0, 6.34, 7.69], [5.76, 0.65, 1.24]], "O": [[8.29, 4.2, 6.5], [8.7, 3.22, 4.09], [6.33, 8.51, 7.6], [4.98, 6.25, 8.55], [4.74, 1.82, 6.86], [0.29, 0.8, 4.96], [4.73, 4.87, 5.32], [4.09, 2.62, 9.56], [8.03, 6.69, 0.68], [5.99, 4.46, 0.34], [0.24, 4.51, 7.89], [6.9, 6.41, 5.47], [9.23, 0.89, 2.5], [0.52, 6.94, 2.52], [8.11, 3.31, 1.07], [0.43, 7.42, 8.5], [4.37, 0.23, 8.79], [0.63, 8.93, 6.55], [3.65, 0.59, 0.39], [8.68, 7.58, 8.91], [7.11, 0.59, 7.82], [3.69, 2.43, 4.21], [6.3, 7.79, 2.91], [10.24, 2.37, 6.97], [2.6, 8.89, 1.19], [6.58, 1.75, 10.23], [2.2, 5.26, 4.17], [2.54, 0.23, 5.33], [3.29, 9.28, 7.25], [5.44, 7.23, 0.32], [5.31, 10.36, 5.74], [8.54, 0.76, 5.18], [1.82, 3.26, 5.86], [10.38, 7.91, 0.35], [2.19, 1.26, 7.86], [10.25, 5.42, 4.43], [5.16, 5.16, 2.65], [4.31, 9.83, 2.86], [6.39, 9.61, 0.37], [9.23, 6.68, 6.4], [10.62, 2.29, 0.87], [10.12, 9.34, 4.07], [6.1, 2.63, 2.78], [2.5, 6.55, 6.55], [1.23, 0.41, 10.66], [6.1, 3.67, 8.57], [10.16, 4.55, 1.88], [3.44, 5.21, 10.47], [3.05, 4.24, 7.73], [2.78, 7.9, 9.32], [3.3, 6.69, 1.96], [9.1, 10.84, 10.52], [1.99, 0.95, 2.69], [0.34, 9.98, 1.76], [4.5, 7.74, 4.43], [8.86, 9.53, 7.15], [7.45, 5.31, 3.42], [6.71, 10.66, 3.14], [1.52, 2.9, 9.71], [8.56, 8.95, 2.14], [7.42, 9.19, 4.94], [0.3, 2.88, 3.69], [8.84, 2.62, 9.16], [10.84, 5.38, 10.38], [1.77, 4.4, 1.58], [8.41, 4.99, 9.32], [1.88, 8.79, 3.94]], "Ti": [[2.23, 10.67, 1.28], [8.47, 10.4, 3.75], [6.73, 4.12, 2.12], [2.7, 1.36, 9.68], [3.28, 8.27, 2.95], [10.32, 8.45, 2.22], [7.01, 8.13, 1.28], [4.36, 4.54, 9.0], [7.37, 3.48, 10.17], [7.07, 9.87, 6.68], [5.72, 6.3, 4.1], [5.64, 9.41, 4.15], [9.34, 6.6, 10.31], [9.84, 2.08, 5.18], [5.54, 1.7, 8.59], [1.46, 3.14, 7.66], [0.7, 5.21, 3.11], [0.84, 9.83, 4.99], [9.62, 2.94, 2.45], [2.01, 7.91, 7.57], [0.66, 3.88, 0.34], [8.58, 5.29, 4.98], [9.39, 3.96, 7.95], [3.64, 0.16, 6.79], [9.87, 7.95, 7.41], [10.24, 0.48, 0.89], [1.99, 1.83, 4.27], [4.58, 5.79, 0.96], [2.91, 4.94, 5.76]]}}, "density": {"method": "The volume that VASP's r²SCAN+rVV10 gave after the learned potential's quench.", "known_error": "It was 4% from the measured density (root mean square) in 45 oxide glasses and dense films.", "g_per_cm3": 4.83}, "thermal_conductivity": {"method": "Calculated by the harmonic theory of Allen and Feldman, in r²SCAN+rVV10 without spin, by our plane-wave PAW DFT code. That relaxed the cell's atoms again at its volume, to 0.003 eV/Å, and found its force constants by perturbation theory, at 500 eV and Γ. They were interpolated to 4×4×4 wavevectors, with the long-ranged forces of the Born charges. A mode's diffusivity sums its couplings to the others by the heat flux, and we gave that sum's delta function a Gaussian's standard deviation of 1.1 meV, which is four spacings of the lower half of the modes. The modes have Bose–Einstein statistics, and the structure is frozen at every temperature. Anharmonicity, the long free paths of sound waves, any electrons' heat and a film's interfaces are left out.", "known_error": "It usually reads low, and it failed its check on films. For about 55 bulk oxide glasses at room temperature, it gave a median 0.8 of the measured value, and 0.65 to 1.1 for eight in ten. About a quarter of those were measured as diffusivities, which we multiplied by our own heat capacities. For 19 oxide and nitride films the median was 0.8 too, but that range was 0.5 to 1.6, and it predicted the changes between one laboratory's films no better than assuming none. In–Zn and In–Ga–Zn oxides read 0.45 to 0.75, and no oxide of Hf or Zr could be checked. Other temperatures are nearly unchecked, and the cold values can be much lower still, as Si₃N₄'s was at 100 K.", "cautions": ["Some of these results are doubtful; see the notes after them."], "at_300_k_w_per_m_k": 0.994, "along_x_y_and_z_at_300_k_w_per_m_k": [1.02, 0.941, 1.02], "by_temperature_w_per_m_k": {"100 K": 0.452, "150 K": 0.66, "200 K": 0.81, "250 K": 0.917, "300 K": 0.994, "400 K": 1.09, "500 K": 1.14, "600 K": 1.18}, "notes_on_the_results": {"cautions": ["In this cell, some interpolated modes away from Γ are imaginary, and are left out."]}}, "dielectric_response": {"method": "Perturbation theory in r²SCAN+rVV10 by our DFT code, on a shifted 2×2×2 mesh, with the ions' part from the harmonic modes at Γ. One soft mode can dominate that part in a cell.", "known_error": "These weren't themselves checked against measurements. In 356 oxide cells both constants were a median 2% above those of a method in VASP, whose static constant erred by about 25% against measured oxides. That one was 1.6 to 1.8 times too high for five of nine films with much La or Zr, and only 0.4 to 0.6 of the four highest measured constants, those of Nb₂O₅, SrTa₂O₆, LaLuO₃ and a bismuth borate.", "electronic_dielectric_constant": 5.46, "static_dielectric_constant": 68.9, "mean_born_charges_e": {"Bi": 4.76, "O": -2.7, "Ti": 5.25}}, "run_times": ["r²SCAN+rVV10 relaxation, perturbation theory with a field and Allen–Feldman sums in our DFT code (102 atoms): 594 s on 16 vCPUs (AMD EPYC)."]}